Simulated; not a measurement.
{"formula": "TiAl3", "space_group": "P6_3/mmc", "property": "plasma frequency and Fermi velocity", "method": {"name": "r²SCAN", "program": "The DFT code and BoltzTraP2 26.3.1", "known_error": "In our tests on 28 metals, its plasma frequencies missed the measured ones by 13% in the median and were mostly too high, most of all in the magnets Fe and FeSn, at 1.7 and 2.6 times the measured."}, "notes": ["BoltzTraP2 interpolated the bands from 152 irreducible k-points. The sums over the Fermi surface are at 300 K, without spin–orbit coupling. The plasma frequency is Drude's, unscreened. All electrons are taken to have one mean free path λ, which isn't calculated. Correlations that make electrons heavier are left out."], "caution": "The crystal's structure or ground state is in some doubt; see the notes after the results.", "values": {"plasma_frequency_eV": 4.51, "rms_fermi_velocity_1e5_m_per_s": 4.77, "resistivity_times_mean_free_path_1e-16_ohm_m2": 12.2, "lowest_plasma_frequency_eV": 4.48, "highest_plasma_frequency_eV": 4.58, "resistivity_times_mean_free_path_along_best_axis_1e-16_ohm_m2": 11.0, "resistivity_times_mean_free_path_along_worst_axis_1e-16_ohm_m2": 12.9}, "structure": {"cell": {"a": 5.545, "c": 4.681}, "sites": [["Ti", "2c", "1/3", "2/3", 0.25], ["Al", "6h", 0.8345, 0.669, 0.25]], "relaxed_in": "r²SCAN", "starting_structure": "a calculated one from the Open Quantum Materials Database"}, "ground_state": {"method": "r²SCAN", "program": "dft", "energy_above_hull_meV_per_atom": 90, "magnetic_order": "none"}, "notes_on_the_results": {"notes": ["The plasma frequency is 4.48 eV in the ab plane and 4.58 along c, with a root mean square of 4.51. On their own k-mesh, these sums have 0.53 states per eV and atom at the Fermi level.", "The resistivity times λ is 12.9 × 10⁻¹⁶ Ω m² in the ab plane and 11.0 along c, with a harmonic mean of 12.2.", "The remaining notes are on the crystal's structure and ground state.", "The crystal lies 90 meV per atom above another structure of this formula, in space group I4/mmm."]}, "run_times": {"this_property": ["r²SCAN single point with band energies, 2 runs (8 atoms, 441 k-points): 16 s (bands at 72 k-points) and 19 s (bands at 152 k-points) on 4 vCPUs (AMD EPYC).", "r²SCAN single point with band energies (8 atoms, 441 k-points, bands at 320 k-points): 8 s on 16 vCPUs (AMD EPYC).", "BoltzTraP2, band interpolation and Boltzmann transport, 2 runs (8 atoms, 6 bands): 7 s (72 irreducible k-points) and 8 s (152 irreducible k-points) on 4 vCPUs (AMD EPYC).", "Together these used 5.5 vCPU-minutes."]}}